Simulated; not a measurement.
{"formula": "ScZrTi", "space_group": "Cmcm", "property": "relaxed structure and formation energy", "method": {"name": "r²SCAN", "program": "dft", "known_error": "On alloys and other crystals with few anions or none in our tests, it missed measured formation enthalpies by 0.05 eV per atom and volumes by 1.5% on average. Its competing phases and elements may have used any of our builds. Put on one zero, their energies agreed within 0.13 meV per atom in nine of ten, but about one magnetic run in fifty ended in another state."}, "notes": ["A learned potential took the relaxation's first steps, and DFT finished it. No distortion of lower symmetry was looked for, except any that an order of spins or orbitals brings, so the crystal may be unstable against one.", "The hull is built from a list of measured and predicted phases of these elements, in the same method. Most of those were relaxed by a learned potential and then loosely by DFT, which in a few left the potential's cell as it was.", "In our tests the cohesive energies of 22 transition metals missed by 0.4 eV per atom on average, and a compound carries its elements' errors in proportion.", "The states at the Fermi level are averaged over about 0.1 eV.", "Our list of phases has no other structure of this formula, so none was compared.", "r²SCAN can give a metal moments that are too large, or that the real one lacks, and can choose the wrong order."], "values": {"formation_energy_eV_per_atom": 0.07, "energy_above_hull_meV_per_atom": 78, "cohesive_energy_eV_per_atom": 4.73, "band_gap_eV": 0.0, "states_at_fermi_level_per_eV_per_atom": 1.03, "unenhanced_sommerfeld_coefficient_mJ_per_K2_per_mol_of_atoms": 2.43, "density_g_per_cm3": 4.65, "volume_Å3_per_atom": 21.9, "magnetic_order": "antiferromagnetic", "kind_of_order_is_decided_in_this_method": true, "net_moment_μB_per_formula_unit": 0.0, "dimensions_of_bonding": 3, "is_polar": false, "nearest_neighbours_Å": {"Ti–Ti": 2.6, "Zr–Ti": 3.03, "Sc–Ti": 3.04}, "neighbours": {"Sc": "2 Ti at 3.04 Å, 6 Sc (4 at 3.11 and 2 at 3.41 Å) and 4 Zr (2 at 3.30 and 2 at 3.40 Å) [anticuboctahedron]", "Zr": "6 Ti (4 at 3.03 and 2 at 3.38 Å), 4 Zr (2 at 3.14 and 2 at 3.41 Å) and 4 Sc (2 at 3.30 and 2 at 3.40 Å)", "Ti": "4 Ti (2 at 2.60 and 2 at 3.41 Å, the nearest two 82° apart), 6 Zr (4 at 3.03 and 2 at 3.38 Å) and 2 Sc at 3.04 Å [distorted anticuboctahedron]"}, "lowest_mixture_of_other_formulas": [{"formula": "ScZr8", "space_group": "P6/mmm", "share_of_atoms": 0.375, "formation_energy_eV_per_atom": -0.02, "structure_is_by_analogy": true}, {"formula": "Ti", "share_of_atoms": 0.333}, {"formula": "Sc", "share_of_atoms": 0.292}], "energy_above_that_mixture_meV_per_atom": 78}, "structure": {"cell": {"a": 4.966, "b": 15.505, "c": 3.413}, "sites": [["Sc", "4c", 0, 0.2254, 0.25], ["Zr", "4c", 0, 0.5852, 0.25], ["Ti", "4c", 0, 0.9369, 0.25]], "relaxed_in": "r²SCAN", "before_relaxation": {"source": "a calculated one from the Alexandria database", "space_group": "P2_1/m", "cell": {"a": 4.96, "b": 3.401, "c": 7.991, "beta": 105.58}, "sites": [["Sc", "2e", 0.229, 0.25, 0.451], ["Zr", "2e", 0.6083, 0.25, 0.1696], ["Ti", "2e", 0.9027, 0.25, 0.8742]]}}, "notes_on_the_results": {"notes": ["The crystal's relaxation began in space group P2_1/m with 6 atoms in the primitive cell, and ended within 0.03 Å of the higher symmetry of space group Cmcm.", "The formation energy is relative to hcp Sc (ferromagnetic in r²SCAN, unlike the real metal; the moments lower that metal by about 40 meV per Sc atom), ω-Zr (lower in r²SCAN than its usual form) and ω-Ti (lower in r²SCAN than its usual form)."]}, "run_times": {"relaxation_and_ground_state": ["The learned potential PET-MAD, first guess at the structure, which DFT may not use (6 atoms): 15 s on 4 vCPUs (Intel Xeon).", "r²SCAN single point, 5 runs (6 atoms): from 13 s (324 k-points, light settings) to 22 s (336 k-points, spin-polarised, light settings) on 4 vCPUs (Intel Xeon), summing to 94 s.", "r²SCAN single point, 6 runs (spin-polarised, light settings): from 12 s (6 atoms, 432 k-points) to 81 s (24 atoms, 108 k-points) on 16 vCPUs, summing to 3.0 min.", "r²SCAN relaxation, 8 runs: from 13 s (12 atoms, 144 k-points, spin-polarised, 5 steps) to 46 s (12 atoms, 144 k-points, spin-polarised, 6 steps) on 16 vCPUs, summing to 4.4 min.", "r²SCAN single point (6 atoms, 324 k-points, spin-polarised, light settings): 6.2 min on 4 vCPUs (Intel Xeon).", "r²SCAN single point, 2 runs (12 atoms, 168 k-points, spin-polarised, light settings): 35 to 88 s each on 16 vCPUs (Intel Xeon).", "r²SCAN single point with band energies (12 atoms, 336 k-points, bands at 246 k-points, spin-polarised): 21 s on 16 vCPUs (AMD EPYC).", "Together these used 3.1 vCPU-hours."]}}